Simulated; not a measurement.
{"formula": "LiAlBr4", "space_group": "P-42c", "property": "refractive index and optical absorption", "method": {"name": "r²SCAN+rVV10 by independent particles, moved to HSE06's gap, without excitons, local fields, phonons or spin–orbit coupling", "program": "dft", "known_error": "In our tests on 54 crystals with direct gaps over 1.2 eV, it missed the refractive index measured below the gap by 3% on average, while Abbe numbers were about a quarter too high, and absorption near the edge was often only half the measured."}, "notes": ["The onsets rest on HSE06's gap, which is too narrow in such halides, and leave out excitons, which lower a real edge and so take back part of that error. In our tests on five, that gap lay from 1.5 eV under the measured edge of absorption to 0.3 above it.", "The remaining notes are on the crystal's structure and ground state.", "The gap of a halide in r²SCAN+rVV10 is typically 25 to 35% too narrow, by our tests."], "values": {"refractive_index_at_long_wavelengths": 1.74, "electronic_permittivity": 3.01, "refractive_index_at_589_nm": 1.76, "birefringence_at_long_wavelengths": 0.002, "birefringence_at_589_nm": 0.001, "abbe_number": 38, "onset_of_direct_absorption_at_1_per_μm_eV": 5.89, "onset_above_band_gap_eV": 0.27, "onset_of_direct_absorption_at_10_per_μm_eV": 6.45, "direct_absorption_at_589_nm_per_μm": 0, "efficiency_of_an_ideal_solar_cell_0.5_μm_thick_by_direct_absorption_percent": 0.0}, "structure": {"cell": {"a": 5.775, "c": 10.724}, "sites": [["Li", "2e", 0, 0, 0], ["Al", "2b", 0.5, 0, 0.25], ["Br", "8n", 0.2413, 0.2736, 0.6282]], "relaxed_in": "r²SCAN+rVV10", "starting_structure": "a calculated one, made by putting other elements into a structure from the Materials Project or the Crystallography Open Database and relaxing it with the learned potential PET-OMat"}, "ground_state": {"method": "r²SCAN+rVV10", "program": "dft", "energy_above_hull_meV_per_atom": 7, "magnetic_order": "none"}, "notes_on_the_results": {"notes": ["Every transition is moved up by 0.63 eV, which makes the least direct gap 5.85 eV, as in HSE06. The band gap in HSE06 is 5.62 eV, and without phonons nothing is absorbed between the two.", "The transition across r²SCAN+rVV10's least direct gap, at Γ, is allowed: its Kane energy 2|p|²/m is 2.93 eV, as a mean over polarisations (0.00 across c and 8.8 along c). Another strong transition lies only 0.04 eV higher, and isn't counted.", "The polarisations' onsets lie close together: their spread, from where one reaches 1 per μm to where all do, is 0.06 eV.", "Up to 13 eV, the mean ε₂, smoothed by 0.1 eV, has peaks of 6.3 at 9.1 eV and 5.2 at 10.4 eV.", "The remaining notes are on the crystal's structure and ground state.", "The crystal lies 7 meV per atom above another structure of this formula, one built by analogy with a form of LiGaBr₄, in space group P2_1/c."]}, "run_times": {"this_property": ["HSE06 single point with band energies (12 atoms, 18 k-points, bands at 4 k-points): 7 s on 16 vCPUs (AMD EPYC).", "r²SCAN+rVV10 single point with independent-particle optics (12 atoms, 75 k-points, 97 bands, k·p interpolation between the k-points): 56 s on 4 vCPUs (Intel Xeon).", "r²SCAN+rVV10 single point with independent-particle optics (12 atoms, 75 k-points, 1 k-point for the optics, 35 empty bands): 31 s on 4 vCPUs (Intel Xeon).", "Together these used 7.7 vCPU-minutes."]}}